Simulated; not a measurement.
{"formula": "HgIn2Te4", "space_group": "I-42m", "property": "an insulator's optical gap, which is its quasiparticle gap less the exciton's binding", "method": {"name": "G₀W₀ with the Wannier–Mott model, starting from the crystal as relaxed in r²SCAN+rVV10", "program": "dft", "as_run": ["Optical gap by G₀W₀, with the Wannier–Mott model in place of the Bethe–Salpeter equation, in the DFT code, from r²SCAN's states on its structure from r²SCAN+rVV10. Spin–orbit coupling, phonons and the ions' screening are left out."], "by_quantity": ["optical gap: G₀W₀ and the Wannier–Mott model, for the lowest exciton, which may be dark or indirect; with the binding by the Wannier–Mott model"], "in_general": "The lowest singlet exciton's binding energy is taken off G₀W₀'s gap from r²SCAN, which copper can make 1 eV too low. Spin–orbit coupling, phonons and the ions' screening are left out. The result missed 45 measured optical gaps above 3 eV by 0.4 eV on average, against HSE06's 0.8. It was 0.3 eV too high in d⁰ and f⁰ oxides under 5 eV, probably partly because our basis is incomplete, and averaged 0.3 too low above 5 eV. The DFT code calculates the quasiparticle levels and solves the equation. Our own scripts extrapolate both in k-points and basis, subtract the binding from the gap, and use the Wannier–Mott formula for an exciton that is too wide.", "caveats": ["No parameter was fitted to measurement, but r²SCAN is G₀W₀'s usual start here because it came nearest to measured gaps in tests, which may have included this crystal.", "Two orderings of Hg and In have been reported. This is the one in I-42m, and the one in I-4 is calculated apart."]}, "notes": ["Optical gap by G₀W₀, with the Wannier–Mott model in place of the Bethe–Salpeter equation, in the DFT code, from r²SCAN's states on its structure from r²SCAN+rVV10. Spin–orbit coupling, phonons and the ions' screening are left out."], "structure": {"cell": {"a": 6.217, "c": 12.663}, "sites": [["Hg", "2a", 0, 0, 0], ["In", "4d", 0, 0.5, 0.25], ["Te", "8i", 0.2794, 0.2794, 0.1131]], "relaxed_in": "r²SCAN+rVV10", "starting_structure": "a guess, made by ordering Hg and In as in a defect stannite, in the cell of an entry of the Crystallography Open Database"}, "values": {"optical_gap_by_G₀W₀_and_the_Wannier–Mott_model_in_eV": "1.33 (with the binding by the Wannier–Mott model)", "energy_of_the_lowest_direct_exciton_by_G₀W₀_and_the_Wannier–Mott_model_in_eV": 1.33, "excess_of_the_least_direct_gap_over_the_band_gap_by_G₀W₀_before_the_exciton_in_eV": 0, "binding_energy_of_the_exciton_that_the_optical_gap_counts_in_eV": "0.01 (by the Wannier–Mott model)", "band_gap_by_G₀W₀_before_the_exciton_in_eV": 1.34, "is_found_to_have_a_dark_or_weak_lowest_exciton_with_no_bright_line_within_0.4_eV_(counted_as_no_if_its_brightness_isn't_calculated)": false}, "notes_on_the_results": {"notes": ["Band gap by G₀W₀: 1.34 eV, direct, at Γ.", "The bands' curvature at r²SCAN's least direct gap suggests an exciton with a radius of 78 Å, too wide for the equation's k-meshes, so the equation wasn't tried. The Wannier–Mott model stands in, with r²SCAN's masses and an electronic permittivity of 9.85 by perturbation theory. It gives a binding energy of 0.01 eV. The exciton's brightness isn't calculated.", "Optical gap: 1.33 eV, with a numerical error of about 0.06 eV.", "Spin–orbit coupling narrows r²SCAN's gap by 0.26 eV, which isn't included."], "on_the_method": {"caveats": ["The bands' curvature at r²SCAN's least direct gap suggests an exciton with a radius of 78 Å, too wide for the equation's k-meshes, so the equation wasn't tried. The Wannier–Mott model stands in, with r²SCAN's masses and an electronic permittivity of 9.85 by perturbation theory. It gives a binding energy of 0.01 eV."], "uncertainty_of_the_calculation": {"optical gap": "0.06 eV"}}}, "run_times": {"this_calculation": ["G₀W₀@r²SCAN quasiparticle energies with their ground state, 4 runs (7 atoms): from 1.7 min (4 k-points, 611 bands, 100 eV screening cutoff) to 7.1 min (32 k-points, 611 bands, 100 eV screening cutoff) on 4 vCPUs, summing to 17 min.", "G₀W₀@r²SCAN quasiparticle energies with their ground state, 2 runs (7 atoms): 7.8 min (4 k-points, 2,392 bands, 260 eV screening cutoff) and 11 min (4×4×4 k-mesh, 611 bands, 100 eV screening cutoff) on 16 vCPUs (Intel Xeon).", "r²SCAN+rVV10 single point with band energies (7 atoms, 5×5×5 k-mesh, bands at 8 k-points): 25 s on 4 vCPUs (AMD EPYC).", "r²SCAN single point, 2 runs (7 atoms): 10 s (36 k-points) and 23 s (147 k-points) on 4 vCPUs.", "r²SCAN single point with band energies, 6 runs (7 atoms): from 8 s (5×5×5 k-mesh, bands at 1 k-point) to 53 s (5×5×5 k-mesh, bands at 61 k-points) on 4 vCPUs, summing to 2.8 min.", "r²SCAN DFPT permittivity and Born charges with their ground state (7 atoms, 200 k-points, 640-point non-uniform k-mesh for the field's response in a reduced basis): 12 min on 16 vCPUs (Intel Xeon).", "r²SCAN+SOC single point with band energies (7 atoms, 75 k-points, with a search for the band edges over many further k-points): 47 s on 16 vCPUs (AMD EPYC).", "Together these used 9.7 vCPU-hours."]}}